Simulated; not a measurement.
{"formula": "NbAl2", "space_group": "Cmmm", "property": "Bader charges", "method": {"name": "r²SCAN, with Bader's analysis of the density", "program": "our DFT code", "known_error": "In our tests on over 100 crystals, our DFT code's and VASP's mean charges of an element differed by 0.01 e in the median, and by about 0.3 e at most, in perchlorates, where our DFT code's match a calculation with all the electrons."}, "notes": ["Sites are numbered by element in the order of the structure's list, and are given only where an element's atoms differ by 0.05 e or more.", "A Bader charge is not an oxidation state: in a salt it's usually smaller, and in an alloy it also counts how the atoms share the space.", "Our own script averages the atoms' charges, and gives any maximum of the density on a bond between two like atoms of a non-metal or metalloid to those atoms.", "Electrons between the atoms, as in an electride, count as an atom's unless the density has a maximum there."], "values": {"mean_charges_e": {"Nb": -0.35, "Al": 0.18}, "charges_of_unlike_sites_e": {"Al1": 0.21, "Al2": 0.19, "Al3": 0.16}, "mean_basin_volumes_Å3": {"Nb": 20.2, "Al": 14.1}}, "structure": {"cell": {"a": 3.937, "b": 12.503, "c": 3.926}, "sites": [["Nb", "4i", 0, 0.3511, 0], ["Al", "2a", 0, 0, 0], ["Al", "2c", 0.5, 0, 0.5], ["Al", "4j", 0, 0.1769, 0.5]], "relaxed_in": "r²SCAN", "starting_structure": "a calculated one from the Alexandria database"}, "ground_state": {"method": "r²SCAN", "program": "our DFT code", "energy_above_hull_meV_per_atom": 55, "magnetic_order": "none"}, "notes_on_the_results": {"notes": ["The remaining notes are on the crystal's structure and ground state.", "Another structure of this formula, one from Alexandria in space group I4_1/amd, lies 6 meV per atom below the crystal."]}, "run_times": {"this_property": ["Our DFT code, r²SCAN single point with Bader charges (6 atoms, 972 k-points): 24 s on 4 vCPUs (AMD EPYC)."]}}